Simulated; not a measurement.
{"formula": "Cu2MgSnTe4", "space_group": "I-4", "property": "Bader charges", "method": {"name": "r²SCAN+rVV10, with Bader's analysis of the density", "program": "our DFT code", "known_error": "In our tests on over 100 crystals, our DFT code's and VASP's mean charges of an element differed by 0.01 e in the median, and by about 0.3 e at most, in perchlorates, where our DFT code's match a calculation with all the electrons."}, "notes": ["A Bader charge is not an oxidation state: in a salt it's usually smaller, and in an alloy it also counts how the atoms share the space.", "Our own script averages the atoms' charges, and gives any maximum of the density on a bond between two like atoms of a non-metal or metalloid to those atoms.", "The values leave out spin–orbit coupling.", "The remaining notes are on the crystal's structure and ground state.", "The ground state's two gaps alone don't show whether spin–orbit coupling has inverted the bands.", "r²SCAN+rVV10 puts Cu's and Ag's filled d levels too high, so such a compound's gap is typically 0.6 to 1.1 eV too narrow, and can close.", "With spin–orbit coupling a gap in r²SCAN+rVV10 is usually too narrow, unless the bands are inverted, so it needn't be nearer the real one than the gap without."], "values": {"mean_charges_e": {"Cu": 0.22, "Mg": 1.59, "Sn": 0.77, "Te": -0.7}, "mean_basin_volumes_Å3": {"Cu": 17.1, "Mg": 7.6, "Sn": 26.6, "Te": 41.9}}, "structure": {"cell": {"a": 6.178, "c": 12.358}, "sites": [["Cu", "2a", 0, 0, 0], ["Cu", "2c", 0, 0.5, 0.25], ["Mg", "2b", 0, 0, 0.5], ["Sn", "2d", 0, 0.5, 0.75], ["Te", "8g", 0.2196, 0.2509, 0.1233]], "relaxed_in": "r²SCAN+rVV10", "starting_structure": "a calculated one from the Open Quantum Materials Database"}, "ground_state": {"method": "r²SCAN+rVV10", "program": "our DFT code", "energy_above_hull_meV_per_atom": 30, "magnetic_order": "none"}, "run_times": {"this_property": ["Our DFT code, r²SCAN+rVV10 single point with Bader charges (8 atoms, 144 k-points): 35 s on 4 vCPUs (AMD EPYC)."]}}